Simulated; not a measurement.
{"formula": "NaTl2US4", "space_group": "P2/m", "property": "magnetic ground state among collinear orders", "method": {"name": "r²SCAN+rVV10", "program": "dft", "known_error": "On compounds of Ce, Yb and the actinides in our tests, it told rightly whether a magnet has a net moment or is an antiferromagnet in 29 of 41, and gave moments to 30 of 43 that have no magnetic order. Its competing phases and elements may have used any of our builds. Put on one zero, their energies agreed within 0.13 meV per atom in nine of ten, but about one magnetic run in fifty ended in another state."}, "notes": ["The moments are spins alone, and a site's is that within a sphere whose radius is about 0.4 of its atom's shortest bond.", "A label such as S2 counts that element's sites, in the structure's order.", "The values with spin–orbit coupling rest on a further run, with no atom moved and the spins started along c. All the others leave it out. A small change in an actinide's spin doesn't show that the coupling matters little.", "A partly filled 5f shell has several states in r²SCAN, and a calculation can end in one that is up to 0.1 eV per atom above the lowest, with another gap and another ranking of the magnetic orders.", "The moments on uranium are the spins alone, without the orbital moment, which opposes the spin and is usually as large or larger. The real moments on uranium, and their order, may be quite different, or they may vanish.", "r²SCAN puts the filled 5f levels of uranium too high and the empty ones too low, so the real gap may be much wider than r²SCAN's.", "With spin–orbit coupling a gap in r²SCAN+rVV10 is usually too narrow, so it needn't be nearer the real one than the gap without."], "caution": "Some of these results are doubtful; see the notes after them.", "structure": {"cell": {"a": 6.842, "b": 4.066, "c": 7.695, "beta": 107.11}, "sites": [["Na", "1a", 0, 0, 0], ["Tl", "1f", 0, 0.5, 0.5], ["Tl", "1g", 0.5, 0, 0.5], ["U", "1e", 0.5, 0.5, 0], ["S", "2m", 0.2846, 0, 0.8019], ["S", "2n", 0.2681, 0.5, 0.2022]], "relaxed_in": "r²SCAN+rVV10", "starting_structure": "a calculated one from the Alexandria database"}, "values": {"magnetic_order": "antiferromagnetic", "kind_of_order_is_decided_in_this_method": true, "net_moment_μB_per_formula_unit": 0.0, "site_moments_μB": {"U": [1.2, -1.2], "S2": [0.07, -0.07]}, "with_spin_orbit": {"sizes_of_spin_moments_μB": {"U": 1.08}}, "without_it_on_the_same_k_points": {"sizes_of_spin_moments_μB": {"U": 1.2}}, "list_of_orders": [{"order": "spins opposed in all of the U–U pairs at 4.07 Å, none at 6.84 Å and all at 7.70 Å", "energy_meV_per_magnetic_atom": -9.1}, {"order": "the ground state's order (spins opposed in all of the U–U pairs at 4.07 Å, all at 6.84 Å and none at 7.70 Å)", "energy_meV_per_magnetic_atom": -9.1}, {"order": "spins opposed in all of the U–U pairs at 4.07 Å, none at 6.84 Å and none at 7.70 Å", "energy_meV_per_magnetic_atom": -7.4}, {"order": "spins opposed in all of the U–U pairs at 4.07 Å, all at 6.84 Å and all at 7.70 Å", "energy_meV_per_magnetic_atom": -6.3}, {"order": "parallel spins", "energy_meV_per_magnetic_atom": 0}]}, "ground_state": {"method": "r²SCAN+rVV10", "program": "dft", "energy_above_hull_meV_per_atom": 13}, "notes_on_the_results": {"notes": ["By their coarse meshes of k-points, the list's energies can be several meV off.", "Spins are opposed in all of the U–U pairs at 4.07 Å. The spins form alternating (110) layers, 3.5 Å apart.", "This is the lowest state found from nine collinear starts. The list's distances and energies, per U, are from rougher runs with fewer k-points, on the structure relaxed from parallel spins. With the two compared states relaxed and with the full k-points, this state lies 8.2 meV per U below parallel spins. The list leaves out further states, from −4.2 up."]}}